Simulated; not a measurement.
{"formula": "SmCrO3", "space_group": "Pnma", "property": "sound speeds, the Debye temperature, and rough estimates of the thermal conductivity", "method": {"name": "Christoffel's equation for sound, starting from the crystal as relaxed in LDA", "program": "dft", "run_in": "LDA", "by_quantity": ["Debye temperature, longitudinal speed of sound, transverse speed of sound: LDA, from the elastic constants"], "in_general": "The elastic constants, from strained cells in the ground state's own method, give the speeds and the Debye temperature. Cahill's model gives the conductivity of a glass, and Slack's formula a rough one for the crystal, with no scattering calculated and the anharmonicity guessed from Poisson's ratio. In our test on 51 measured crystals, with r²SCAN's elastic constants, Slack's was typically off by a factor of 2.6, either way. The ground state's own program gives the stresses. Our own scripts fit the elastic constants to them, and apply the published formulas.", "caveats": ["Our PAW files hold the 4f electrons of Sm in the core, as those of a trivalent ion, so its 4f moments and levels are left out unless a method treats that shell by name."]}, "values": {"longitudinal_sound_speed_of_a_polycrystal_in_km/s": 6.68, "shear_sound_speed_of_a_polycrystal_in_km/s": 3.51, "Debye_mean_of_the_sound_speeds_in_km/s": 3.91, "highest_sound_speed_in_any_direction_in_km/s": 7.22, "lowest_sound_speed_in_any_direction_in_km/s": 2.62, "acoustic_impedance_of_a_polycrystal_in_MRayl": 52.1, "Debye_temperature_from_the_elastic_constants_in_K": 528, "least_lattice_thermal_conductivity_at_300_K_by_Cahill's_model_in_W/(m_K)": 1.28, "lattice_thermal_conductivity_at_300_K_by_Slack's_formula_in_W/(m_K)": 6.8}, "structure": {"cell": {"a": 5.436, "b": 7.495, "c": 5.235}, "sites": [["Sm", "4c", 0.058, 0.25, 0.4862], ["Cr", "4a", 0, 0, 0], ["O", "4c", 0.4804, 0.25, 0.5839], ["O", "8d", 0.2063, 0.5442, 0.703]], "relaxed_in": "LDA", "starting_structure": "a calculated one from the Materials Project"}, "notes_on_the_results": {"notes": ["Sound, from the elastic constants by the DFT code's LDA: in a polycrystal 6.68 km/s lengthwise and 3.51 in shear, from a bulk modulus of 219 GPa, a shear modulus of 96.3 GPa and a density of 7.80 g/cm³. Its acoustic impedance is 52.1 MRayl.", "The three waves' speeds in km/s are 6.09, 4.04 and 3.75 along a; 7.22, 3.75 and 3.40 along b; 6.46, 4.04 and 3.40 along c. Over all directions they range from 2.62 to 7.22.", "Debye temperature: 528 K, from a mean speed of 3.91 km/s, which is over the single crystal's directions and weights the slowest waves most.", "Cahill's model gives 1.28 W/(m K) at 300 K for the conductivity that its lattice would have as a glass, which is roughly the least that it could have.", "Slack's formula gives 6.8 W/(m K) at 300 K, for 20 atoms in the primitive cell and a Grüneisen parameter of 1.83, which is only guessed from Poisson's ratio, 0.31. No scattering of phonons was calculated."]}, "run_times": {"this_calculation": ["LDA relaxation in a fixed cell for the elastic constants, 7 runs (20 atoms, 96 k-points, spin-polarised): from 15 s (2 steps) to 92 s (4 steps) on 16 vCPUs, summing to 6.6 min."]}}